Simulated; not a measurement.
{"formula": "Mg2ScNbN4", "space_group": "P2/m", "property": "orbital make-up of the electronic states", "method": {"name": "r²SCAN, with Löwdin's projections of the states", "program": "our DFT code", "known_error": "In our tests on 61 crystals, our DFT code and VASP agreed within 0.05 eV on a centre and 1 point on a share nine times in ten, but another choice of orbitals often changes a share by 10 to 60% of itself, and typically moves a centre by 0.1 eV, or by 0.3 for an early metal's d and 0.7 for a metal's p."}, "notes": ["Our DFT code projects the states on free atoms' orbitals, made orthogonal by Löwdin's method, and our own script averages over energy, so counts and shares are approximate.", "A shell's centre is the mean energy of the middle 80% of its filled states, over all its element's atoms, and its marks are the means around their 10% and 90% points. Its count includes its share of the bonds, so a formally empty shell has one too.", "What a shell has below the lowest energy that is counted, as in the 2s bands of N, O and F, is left out, so its count can be short.", "Energies are from the valence-band top, and states are counted down to −12 eV. A shell may have gaps between its marks, so its centre is a mean and needn't be a level. Weight in a distant band can pull a mark far out, and the centre too.", "The shares of the highest filled and the lowest empty state are means over any states that are degenerate with them. Those within 0.3 eV can differ, since a flatter band nearby can outweigh that state.", "The rest of the states lies in shells that aren't named, such as most elements' outer s, or in no orbital, as between the atoms. Most metals' empty p shells aren't projected on, so their neighbours' counts and shares take in part of that weight.", "The d shell of Sc is wide enough to take in part of the neighbours' states, so its weight in the filled states can be too high."], "structure": {"cell": {"a": 5.357, "b": 3.126, "c": 5.408, "beta": 109.3}, "sites": [["Mg", "1a", 0, 0, 0], ["Mg", "1f", 0, 0.5, 0.5], ["Sc", "1e", 0.5, 0.5, 0], ["Nb", "1g", 0.5, 0, 0.5], ["N", "2m", 0.2645, 0, 0.7416], ["N", "2n", 0.2653, 0.5, 0.265]], "relaxed_in": "r²SCAN", "starting_structure": "a calculated one from the Alexandria database"}, "values": {"filled_shells": {"Sc 3d": {"electrons_per_atom": 1.4, "centre_eV": -2.76, "lower_mark_eV": -4.9, "upper_mark_eV": -1.3}, "Nb 4d": {"electrons_per_atom": 2.9, "centre_eV": -3.93, "lower_mark_eV": -5.3, "upper_mark_eV": -2.0}, "N 2p": {"electrons_per_atom": 4.5, "centre_eV": -2.66, "lower_mark_eV": -4.8, "upper_mark_eV": -0.9}}, "shares_within_0.3_eV_of_the_valence_band_top_percent": {"N 2p": 94, "Nb 4d": 2, "Sc 3d": 1, "the rest": 3}, "shares_within_0.3_eV_of_the_conduction_band_bottom_percent": {"Nb 4d": 62, "N 2p": 21, "Sc 3d": 8, "the rest": 9}, "shares_of_the_highest_filled_state_percent": {"N 2p": 98, "the rest": 2}, "shares_of_the_lowest_empty_state_percent": {"Nb 4d": 67, "N 2p": 14, "Sc 3d": 9, "the rest": 10}}, "ground_state": {"method": "r²SCAN", "program": "our DFT code", "energy_above_hull_meV_per_atom": 33, "magnetic_order": "none"}, "notes_on_the_results": {"notes": ["The remaining notes are on the crystal's structure and ground state.", "At its size, the gap in r²SCAN is typically 20 to 40% too narrow, by our tests, and can be under half the real one."]}, "run_times": {"this_property": ["Our DFT code, r²SCAN single point with density of states (8 atoms, 324 k-points, 2,178-point k-mesh for the density of states): 15 s on 16 vCPUs (AMD EPYC)."]}}